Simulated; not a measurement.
{"formula": "Zn2Ga6Al", "space_group": "R3", "property": "plasma frequency and Fermi velocity", "method": {"name": "r²SCAN", "program": "The DFT code and BoltzTraP2 26.3.1", "known_error": "In our tests on 28 metals, its plasma frequencies missed the measured ones by 13% in the median and were mostly too high, most of all in the magnets Fe and FeSn, at 1.7 and 2.6 times the measured."}, "notes": ["BoltzTraP2 interpolated the bands from 1784 irreducible k-points. The sums over the Fermi surface are at 300 K, without spin–orbit coupling. The plasma frequency is Drude's, unscreened. All electrons are taken to have one mean free path λ, which isn't calculated. Correlations that make electrons heavier are left out."], "caution": "The crystal's structure or ground state is in some doubt; see the notes after the results.", "values": {"plasma_frequency_eV": 7.21, "rms_fermi_velocity_1e5_m_per_s": 9.97, "resistivity_times_mean_free_path_1e-16_ohm_m2": 10.3, "lowest_plasma_frequency_eV": 6.84, "highest_plasma_frequency_eV": 7.38, "resistivity_times_mean_free_path_along_best_axis_1e-16_ohm_m2": 9.83, "resistivity_times_mean_free_path_along_worst_axis_1e-16_ohm_m2": 11.3}, "structure": {"cell": {"a": 6.072, "c": 15.07}, "sites": [["Zn", "3a", 0, 0, 0], ["Zn", "3a", 0, 0, 0.1671], ["Ga", "9b", 0.064, 0.4225, 0.2396], ["Ga", "9b", 0.0852, 0.6771, 0.4254], ["Al", "3a", 0, 0, 0.3356]], "relaxed_in": "r²SCAN", "starting_structure": "a calculated one from the Alexandria database"}, "ground_state": {"method": "r²SCAN", "program": "dft", "energy_above_hull_meV_per_atom": 109, "magnetic_order": "none"}, "notes_on_the_results": {"notes": ["The plasma frequency is 7.38 eV in the ab plane and 6.84 along c, with a root mean square of 7.21. On their own k-mesh, these sums have 0.36 states per eV and atom at the Fermi level.", "The resistivity times λ is 9.83 × 10⁻¹⁶ Ω m² in the ab plane and 11.3 along c, with a harmonic mean of 10.3.", "The remaining notes are on the crystal's structure and ground state.", "The crystal's relaxation moved far from the starting structure."]}, "run_times": {"this_property": ["r²SCAN single point with band energies, 7 runs (9 atoms, 7×7×7 k-mesh): from 10 s (bands at 90 k-points) to 35 s (bands at 1,784 k-points) on 16 vCPUs (AMD EPYC), summing to 2.3 min.", "BoltzTraP2, band interpolation and Boltzmann transport, 4 runs (9 atoms, 5 bands): from 14 s (90 irreducible k-points) to 25 s (1,784 irreducible k-points) on 4 vCPUs (AMD EPYC), summing to 70 s.", "Together these used 41 vCPU-minutes."]}}